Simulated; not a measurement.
{"formula": "In3V2F9", "space_group": "R-3c", "property": "effective masses", "method": {"name": "r²SCAN+U without spin–orbit coupling or phonons, as the bare bands' conductivity masses, averaged over each edge's carriers at 300 K", "program": "The DFT code and BoltzTraP2 26.3.1"}, "notes": ["A carrier's mass is the harmonic mean over directions.", "The distance to the next band is the least at one k-point, among the states within 0.1 eV of the edge.", "Spin–orbit coupling on its heavy atoms can change the masses markedly.", "The moments are held in their order, which a real crystal may have lost at 300 K. Another order, even of nearly the same energy, can halve or double a heavy mass.", "Values are capped at 50 mₑ. A heavier mass is only rough, and the interpolation's noise can make it far too light.", "These masses can depend strongly on the U, and with the same U two codes differed by a quarter in one of our tests. Real carriers in such a crystal may hop as small polarons, which are left out.", "Coordinates of k are in the reciprocal axes of the conventional cell.", "The remaining notes are on the crystal's structure and ground state.", "In our tests on five chlorides and bromides, the gap in r²SCAN with a U was up to 1.5 eV too narrow. We have tested no fluoride, whose gap may be several eV too narrow.", "r²SCAN+U can choose the wrong magnetic order, or give one to a crystal that really has none."], "caution": "Some of these results are doubtful; see the notes after them.", "structure": {"cell": {"a": 10.607, "c": 14.456}, "sites": [["In", "18e", 0.3792, 0, 0.25], ["V", "12c", 0, 0, 0.1514], ["F", "18e", 0.864, 0, 0.25], ["F", "36f", 0.0137, 0.1623, 0.0876]], "relaxed_in": "r²SCAN+U (U = 1 eV on V)", "starting_structure": "a calculated one from the Alexandria database"}, "values": {"electron_mass_mₑ": 45, "electron_masses_by_direction_mₑ": {"in the ab plane": "over 50", "along c": 27}, "electron_density_of_states_mass_mₑ": 20, "effective_density_of_conduction_states_at_300_K_per_cm3": 2.2e+21, "conduction_bottom_at": "near k = (0, 0, 0.64)", "distance_to_the_next_conduction_band_of_its_spin_eV": 0.03, "hole_mass_mₑ": 38, "hole_masses_by_direction_mₑ": {"in the ab plane": 37, "along c": 42}, "hole_density_of_states_mass_mₑ": 27, "effective_density_of_valence_states_at_300_K_per_cm3": 3.4e+21, "valence_top_at": "near k = (0.25, 0, 0.79)", "distance_to_the_next_valence_band_of_its_spin_eV": 0.0}, "ground_state": {"method": "r²SCAN+U", "program": "dft", "energy_above_hull_meV_per_atom": 103, "magnetic_order": "antiferromagnetic"}, "notes_on_the_results": {"notes": ["The conduction band comes within 0.02 eV of its bottom at a point near k = (0.25, 0, 0.79) too.", "Electrons, whose edge lies at a point near k = (0, 0, 0.64): 68 mₑ in the ab plane and 26.9 along c, with a harmonic mean of 45.0. Their band comes within 0.02 eV of that edge at a point near k = (0.25, 0, 0.79), where the gap counts as direct. Their density-of-states mass, with all bands and valleys, is 19.5 mₑ. At the edge's own wavevector, the next band of its spin lies 0.11 eV higher. Among the states within 0.1 eV of the edge, that vertical distance falls to about 0.03 eV.", "The gap of these bands, 1.76 eV, is well under HSE06's, 3.33, but HSE06 can overstate the gaps of such compounds, so either may be the nearer."], "on_the_method": {"known_error": "We have no test on magnets or on bands as narrow as its electrons' and holes', whose masses depend strongly on the functional and the U, and whose real carriers often hop as small polarons."}}, "run_times": {"this_property": ["r²SCAN+U single point with band energies, 5 runs (28 atoms, 108 k-points, spin-polarised): from 19 s (bands at 2 k-points) to 2.3 min (bands at 320 k-points) on 16 vCPUs (AMD EPYC), summing to 6.3 min.", "BoltzTraP2, band interpolation and Boltzmann transport (28 atoms, 12 bands, 131 irreducible k-points): 4 s on 4 vCPUs (AMD EPYC).", "Together these used 1.7 vCPU-hours."]}}